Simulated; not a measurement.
{"formula": "Fe3Co", "space_group": "C2/m", "property": "magnetocrystalline anisotropy and orbital moments", "method": {"name": "r²SCAN with spin–orbit coupling, in the projected form, by second variation, summed by tetrahedra, without the spins' canting", "program": "dft", "known_error": "On 20 ferromagnetic metals in our tests, given their measured structures and orders, it had the measured easy direction for 16 and the anisotropy constant within a factor of two for 10, but another order can reverse its sign. r²SCAN has no unique form for spins that can tilt. On 60 random magnets with small cells, in the DFT code but with smearing, older PAW data and coarser k-meshes, the spin–orbit part in its multicollinear form, which we trust less, differed from the projected form's by a median of 21%, and had the other sign for 6."}, "notes": ["The anisotropy field is 2K/M, the magnetic hardness is √(K/μ₀M²), and the bound on the energy product is for a coercivity as large as that field.", "The anisotropy is for 0 K, and includes the dipolar energy. We haven't tested the orbital moments against measurements.", "An element's sites are numbered as they come in the structure.", "The remaining notes are on the crystal's structure and ground state.", "r²SCAN puts the magnetic metals Cr, Fe and Co too low in energy beside many of their compounds, so one that has been made can seem unstable, most of all where that element is among its competing phases.", "r²SCAN can give a metal moments that are too large, or that the real one lacks, and can choose the wrong order."], "caution": "The crystal's structure or ground state is in some doubt; see the notes after the results.", "structure": {"cell": {"a": 8.516, "b": 4.018, "c": 5.696, "beta": 109.65}, "sites": [["Fe", "2a", 0, 0, 0], ["Fe", "2c", 0, 0, 0.5], ["Fe", "4i", 0.2501, 0, 0.3704], ["Fe", "4i", 0.4978, 0, 0.753], ["Co", "4i", 0.2496, 0, 0.875]], "relaxed_in": "r²SCAN", "starting_structure": "a calculated one from the Alexandria database"}, "values": {"anisotropy_constant_MJ_per_m3": 0.075, "anisotropy_energy_meV_per_magnetic_atom": 0.0054, "easy_axis": "[0.64 0 1]", "hard_axis": "[3 0 −4]", "direction_is_clear_of_the_k_point_error": true, "anisotropy_field_T": 0.076, "magnetic_hardness_parameter": 0.12, "bound_on_the_energy_product_kJ_per_m3": 146, "spin_magnetisation_T": 2.49, "orbital_moments_μB": {"spins along [0.64 0 1]": {"Fe1": 0.05, "Fe2": 0.048, "Fe3": 0.052, "Fe4": 0.051, "Co": 0.075}, "spins along b": {"Fe1": 0.049, "Fe2": 0.05, "Fe3": 0.051, "Fe4": 0.05, "Co": 0.073}}}, "measured": ["Measured on Fe3Co (phase not stated): saturation magnetisation 2.504 T (298 K)."], "ground_state": {"method": "r²SCAN", "program": "dft", "energy_above_hull_meV_per_atom": 29, "magnetic_order": "ferromagnetic"}, "notes_on_the_results": {"notes": ["Spin–orbit coupling is added to the collinear state by second variation. In r²SCAN the spin moments within atomic spheres are Fe1 2.73, Fe2 2.85, Fe3 2.80, Fe4 2.80, Co 1.99 μB. The magnetic atoms are taken to be those of Fe1, Fe2, Fe3, Fe4 and Co.", "The easiest direction is [0.64 0 1]. Spins along b cost 0.0054 meV per magnetic atom more, and along [3 0 −4], the hardest, 0.0077. The barrier between the first two is K = 0.075 MJ/m³, to within about 0.020 from the k-points and how they are summed.", "In meV per magnetic atom, the energy along b less that along [0.64 0 1] is made of +0.0049 from spin–orbit coupling in second variation with smearing, +0.0012 from removing the smearing and −0.0007 from the dipolar fields between the atoms (without a sample's shape). Half the change in each element's spin–orbit energy is Fe +0.0045, Co +0.0006. That splits what two elements cause together equally between them, and would add up to the first part if second order were exact.", "Orbital moments are means over a site's atoms, projected on orthogonalised (Löwdin) atomic orbitals, in second variation, and positive where parallel to the atom's spin.", "The dipolar part is summed over the spin density of the run without spin–orbit coupling. It leaves out each atom's field on itself, taking an atom to be all the points that lie nearest to it. With touching spheres as the atoms, it would be −0.0006 meV per magnetic atom, in place of −0.0007.", "In its projected form, r²SCAN sees the spin density only along the direction that is being tested, so a tilt of the spins away from that direction has no exchange field. Symmetry lets the spins cant when they lie along some of these directions. The projected form leaves out the energy of that canting, which can exceed the whole anisotropy, and reverse its sign.", "The finest k-mesh has 3,888 points. The directions' energies are summed on it by tetrahedra, which have no smearing but converge more slowly with the k-mesh. The density, the spin and orbital moments and the elements' shares have a Gaussian smearing of 0.1 eV. The PAW data and the cutoff, of 561 eV, are the defaults of the DFT code.", "The remaining notes are on the crystal's structure and ground state.", "Another structure of this formula, one from the Materials Project in space group P4/mmm, lies 23 meV per atom below the crystal."]}, "run_times": {"this_property": ["r²SCAN single point (8 atoms, 486 k-points, spin-polarised): 48 s on 8 vCPUs (Intel Xeon).", "NumPy and SciPy, dipolar sum over the spin density: 6 s on 8 vCPUs (Intel Xeon).", "r²SCAN single point with force-theorem magnetic anisotropy, continued from the converged state (8 atoms, 486 k-points, 3,888-point k-mesh for the non-self-consistent bands, spin-polarised): 11 min on 8 vCPUs (Intel Xeon).", "Together these used 96 vCPU-minutes."]}}